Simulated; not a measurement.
{"formula": "Sc5Si2Se2", "space_group": "Cmce", "property": "relaxed structure and formation energy", "method": {"name": "r²SCAN", "program": "dft", "known_error": "On compounds other than oxides and halides in our tests, it missed measured formation enthalpies by 0.06 eV per atom and volumes by 1.6% on average. Its competing phases and elements may have used any of our builds. Put on one zero, their energies agreed within 0.13 meV per atom in nine of ten, but about one magnetic run in fifty ended in another state."}, "notes": ["A learned potential took the relaxation's first steps, and DFT finished it. No distortion of lower symmetry was looked for, except any that an order of spins or orbitals brings, so the crystal may be unstable against one.", "The hull is built from a list of measured and predicted phases of these elements, in the same method. Most of those were relaxed by a learned potential and then loosely by DFT, which in a few left the potential's cell as it was.", "In our tests the cohesive energies of 22 transition metals missed by 0.4 eV per atom on average, and a compound carries its elements' errors in proportion.", "The states at the Fermi level are averaged over about 0.1 eV.", "A label such as Sc1 counts that element's sites, in the structure's order.", "The formation energy is relative to hcp Sc (ferromagnetic in r²SCAN, unlike the real metal; the moments lower that metal by about 40 meV per Sc atom), diamond Si and trigonal Se.", "Our list of phases has no other structure of this formula, so none was compared."], "caution": "Some of these results are doubtful; see the notes after them.", "values": {"formation_energy_eV_per_atom": -1.254, "energy_above_hull_meV_per_atom": 34, "cohesive_energy_eV_per_atom": 5.09, "band_gap_eV": 0.0, "states_at_fermi_level_per_eV_per_atom": 0.57, "unenhanced_sommerfeld_coefficient_mJ_per_K2_per_mol_of_atoms": 1.35, "density_g_per_cm3": 4.2, "volume_Å3_per_atom": 19.29, "magnetic_order": "ferromagnetic", "kind_of_order_is_decided_in_this_method": true, "net_moment_μB_per_formula_unit": 2.21, "dimensions_of_bonding": 3, "is_polar": false, "nearest_neighbours_Å": {"Si–Si": 2.55, "Sc–Si": 2.75, "Sc–Se": 2.79}, "neighbours": {"Sc1": "2 Se at 2.79 Å, 4 Si at 2.81 Å and 8 Sc (4 at 3.20 and 4 at 3.21 Å)", "Sc2": "3 Si (1 at 2.75, 1 at 2.77 and 1 at 2.78 Å), 3 Se (1 at 2.82 and 2 at 2.83 Å) and 4 Sc at 3.20 to 3.46 Å", "Si": "1 Si at 2.55 Å and 8 Sc at 2.75 to 2.81 Å", "Se": "7 Sc (1 at 2.79, 2 at 2.82 and 4 at 2.83 Å)"}, "lowest_mixture_of_other_formulas": [{"formula": "Sc5Si3", "space_group": "P6_3/mcm", "share_of_atoms": 0.444, "formation_energy_eV_per_atom": -0.81, "structure_is_from": "the Materials Project"}, {"formula": "Sc6SiSe5", "space_group": "C2/m", "share_of_atoms": 0.333, "formation_energy_eV_per_atom": -1.703, "structure_is_from": "Alexandria"}, {"formula": "Sc4SiSe3", "space_group": "P2/c", "share_of_atoms": 0.222, "formation_energy_eV_per_atom": -1.625, "structure_is_by_analogy": true}], "energy_above_that_mixture_meV_per_atom": 34}, "structure": {"cell": {"a": 13.69, "b": 7.127, "c": 7.119}, "sites": [["Sc", "4a", 0, 0, 0], ["Sc", "16g", 0.1313, 0.1669, 0.3329], ["Si", "8f", 0, 0.127, 0.6258], ["Se", "8d", 0.2037, 0, 0]], "relaxed_in": "r²SCAN", "before_relaxation": {"source": "a calculated one from the Alexandria database", "space_group": "Cmce", "cell": {"a": 13.738, "b": 7.092, "c": 7.123}, "sites": [["Sc", "4a", 0, 0, 0], ["Sc", "16g", 0.1323, 0.1674, 0.3335], ["Si", "8f", 0, 0.1276, 0.6263], ["Se", "8d", 0.2027, 0, 0]]}}, "notes_on_the_results": {"notes": ["Through its 2 Se, Sc1 shares corners with 12 Sc (Sc–Se–Sc 70 to 143°). Through its 3 Se, Sc2 shares edges with 2 Sc, and corners with 14 Sc (Sc–Se–Sc 70 to 144°). That count leaves out Si.", "The relaxed crystal is itself among the listed phases, one from Alexandria.", "DFT often gives a metal weak moments that the real one lacks, so this one's may not be real."]}, "run_times": {"relaxation_and_ground_state": ["The learned potential PET-MAD, first guess at the structure, which DFT may not use (18 atoms): 7 s on 4 vCPUs (AMD EPYC).", "r²SCAN single point, 2 runs (18 atoms): 15 s (96 k-points, light settings) and 24 s (36 k-points, spin-polarised) on 4 vCPUs.", "r²SCAN single point, 9 runs (spin-polarised): from 10 s (18 atoms, 96 k-points, light settings) to 41 s (36 atoms, 48 k-points, light settings) on 16 vCPUs (AMD EPYC), summing to 3.7 min.", "r²SCAN relaxation, 4 runs (spin-polarised): from 32 s (18 atoms, 128 k-points, 5 steps) to 2.0 min (36 atoms, 128 k-points, 5 steps) on 16 vCPUs (AMD EPYC), summing to 5.4 min.", "r²SCAN single point, 4 runs (18 atoms, 96 k-points, spin-polarised, light settings): 34 to 69 s each on 16 vCPUs (AMD EPYC), summing to 3.6 min.", "r²SCAN relaxation (36 atoms, 64 k-points, spin-polarised, 4 steps): 5.0 min on 16 vCPUs (AMD EPYC).", "r²SCAN single point with band energies (18 atoms, 256 k-points, bands at 127 k-points, spin-polarised): 38 s on 16 vCPUs (AMD EPYC).", "Together these used 5.0 vCPU-hours."]}}